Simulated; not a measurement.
{"formula": "CuZn2GeSe4", "space_group": "I-42m", "property": "orbital make-up of the electronic states", "method": {"name": "r²SCAN, with Löwdin's projections of the states", "program": "our DFT code", "known_error": "In our tests on 61 crystals, our DFT code and VASP agreed within 0.05 eV on a centre and 1 point on a share nine times in ten, but another choice of orbitals often changes a share by 10 to 60% of itself, and typically moves a centre by 0.1 eV, or by 0.3 for an early metal's d and 0.7 for a metal's p."}, "notes": ["Our DFT code projects the states on free atoms' orbitals, made orthogonal by Löwdin's method, and our own script averages over energy, so counts and shares are approximate.", "A shell's centre is the mean energy of the middle 80% of its filled states, over all its element's atoms, and its marks are the means around their 10% and 90% points. Its count includes its share of the bonds, so a formally empty shell has one too.", "In our tests against measurement (in arXiv:1505.05245 and arXiv:2007.11150), r²SCAN put the d states of Zn and Cd 1.6 to 3.2 eV too high.", "Energies are from the Fermi level, and states are counted down to −12 eV, or −17 for Zn 3d, Ge 4s, Ge 4p and Se 4p. A shell may have gaps between its marks, so its centre is a mean and needn't be a level. Weight in a distant band can pull a mark far out, and the centre too.", "Densities of states are of both spins, and are converged to about 5%, except beside narrow peaks and in dips. Those at the Fermi level are averaged over about 0.1 eV, so beside a steep edge they take in its tail.", "The rest of the states lies in shells that aren't named, such as most elements' outer s, or in no orbital, as between the atoms. Most metals' empty p shells aren't projected on, so their neighbours' counts and shares take in part of that weight.", "These states are calculated without spin–orbit coupling, which would split Se 4p."], "values": {"filled_shells": {"Cu 3d": {"electrons_per_atom": 9.8, "centre_eV": -2.41, "lower_mark_eV": -4.0, "upper_mark_eV": -1.4}, "Zn 3d": {"electrons_per_atom": 10.0, "centre_eV": -7.79, "lower_mark_eV": -8.0, "upper_mark_eV": -7.4}, "Ge 4s": {"electrons_per_atom": 1.7, "centre_eV": -8.33, "lower_mark_eV": -13.2, "upper_mark_eV": -0.8}, "Ge 4p": {"electrons_per_atom": 2.0, "centre_eV": null, "lower_mark_eV": null, "upper_mark_eV": -2.5}, "Se 4p": {"electrons_per_atom": 4.8, "centre_eV": -4.01, "lower_mark_eV": -6.8, "upper_mark_eV": -1.5}}, "states_at_the_fermi_level_per_eV_per_atom": 0.46, "mean_states_per_eV_per_atom_in_ranges_from_the_fermi_level": {"−1.5 to 0 eV": 0.34, "−0.3 to 0 eV": 0.35, "0 to 0.3 eV": 0.34, "0 to 1.5 eV": 0.091}, "shares_at_the_fermi_level_percent": {"Se 4p": 61, "Ge 4s": 21, "Cu 3d": 8, "Ge 4p": 1, "Zn 3d": 1, "the rest": 7}, "states_at_the_fermi_level_per_eV_per_atom_of_its_element": {"Cu 3d": 0.31, "Zn 3d": 0.013, "Ge 4s": 0.79, "Ge 4p": 0.053, "Se 4p": 0.57}}, "structure": {"cell": {"a": 5.717, "c": 11.38}, "sites": [["Cu", "2a", 0, 0, 0], ["Zn", "4d", 0, 0.5, 0.25], ["Ge", "2b", 0, 0, 0.5], ["Se", "8i", 0.2365, 0.2365, 0.1264]], "relaxed_in": "r²SCAN", "starting_structure": "a calculated one from the Alexandria database"}, "ground_state": {"method": "r²SCAN", "program": "our DFT code", "energy_above_hull_meV_per_atom": 98, "magnetic_order": "none"}, "notes_on_the_results": {"notes": ["Part of Ge 4p lies far down, among the s bands, which pull its lower mark down to −14.1 eV, and can pull its centre too, which comes out at −5.56 eV, so neither is given as a value.", "Within 1.5 eV of the Fermi level the density of states, per eV and atom and averaged over about 0.1 eV, is highest (1.02) at −1.40 eV. It stays above half of that from −2.43 to −1.12 eV, which reaches beyond those 1.5 eV. Unaveraged, it is under 0.002, as in a gap or a very light band, from about +0.48 to +1.28 eV."]}, "run_times": {"this_property": ["Our DFT code, r²SCAN single point with density of states (8 atoms, 7×7×7 k-mesh, 13×13×13 k-mesh for the density of states): 25 s on 16 vCPUs (AMD EPYC)."]}}